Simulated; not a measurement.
{"formula": "Ba3P2S8", "space_group": "P-3m1", "property": "Bader charges", "method": {"name": "r²SCAN+rVV10, with Bader's analysis of the density", "program": "our DFT code", "known_error": "In our tests on over 100 crystals, our DFT code's and VASP's mean charges of an element differed by 0.01 e in the median, and by about 0.3 e at most, in perchlorates, where our DFT code's match a calculation with all the electrons."}, "notes": ["Sites are numbered by element in the order of the structure's list, and are given only where an element's atoms differ by 0.05 e or more.", "A Bader charge is not an oxidation state: in a salt it's usually smaller, and in an alloy it also counts how the atoms share the space.", "Our own script averages the atoms' charges, and gives any maximum of the density on a bond between two like atoms of a non-metal or metalloid to those atoms.", "The remaining notes are on the crystal's structure and ground state.", "The gap in r²SCAN+rVV10 is typically 20 to 30% too narrow, by our tests."], "structure": {"cell": {"a": 6.624, "c": 8.668}, "sites": [["Ba", "1a", 0, 0, 0], ["Ba", "2d", "1/3", "2/3", 0.3688], ["P", "2d", "1/3", "2/3", 0.7828], ["S", "2d", "1/3", "2/3", 0.0149], ["S", "6i", 0.1689, 0.8311, 0.692]], "relaxed_in": "r²SCAN+rVV10", "starting_structure": "a calculated one from the Materials Project"}, "values": {"mean_charges_e": {"Ba": 1.54, "P": 1.74, "S": -1.01}, "charges_of_unlike_sites_e": {"Ba1": 1.58, "Ba2": 1.52, "S1": -1.07, "S2": -0.99}, "mean_basin_volumes_Å3": {"Ba": 26.4, "P": 9.4, "S": 28.9}}, "ground_state": {"method": "r²SCAN+rVV10", "program": "our DFT code", "energy_above_hull_meV_per_atom": 0, "magnetic_order": "none"}, "run_times": {"this_property": ["Our DFT code, r²SCAN+rVV10 single point with Bader charges (13 atoms, 144 k-points): 11 s on 4 vCPUs (AMD EPYC)."]}}